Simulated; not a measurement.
{"material": "amorphous Si₀.₉Y₀.₁O₁.₆₇N₀.₁₉ on GaN", "family": "amorphous insulators on GaN and silicon carbide", "design": {"channel": "GaN", "host": "Si", "guest": "Y", "share": 0.1, "nitrogen": 0.1}, "what": "one periodic stack of amorphous Si₀.₉Y₀.₁O₁.₆₇N₀.₁₉ and GaN(0001), with two interfaces", "formula": "Ga120Y4H18N128O79Si38", "method": "Quenched from the melt with the learned potential PET-MAD, and partly relaxed in r²SCAN with the channel's inner planes held. The barriers use this stack's line-up, HSE06 edges for the channel, and dielectric-dependent PBE0 edges for the vibrating glass. The channel is two mirrored halves, whose backs are capped with hydrogen and face each other across a gap.", "check_against_measurements": {"summary": "Barriers for holes were compared with 18 photoemission values from three groups, mostly of simple oxides on GaN. A change of insulator within one group's values was 0.63 eV off, against 1.03 eV for predicting no change, but among the metal oxides alone it was hardly better than predicting no change. Barriers for electrons failed the same check (1.6 eV off, no better than no change), and oxynitrides, the interface's own dipole and the other properties are unchecked.", "properties": {"barrier for holes": {"bar": "missed, with an error in a change of 0.63 eV, where 0.5 was allowed and predicting no change gives 1.03", "least_change_taken_as_resolved": "0.65 eV"}}, "failed": {"barrier for electrons": "an error in a change of 1.63 eV, against a bar of 0.50 and 1.60 for predicting no change"}}, "known_limit": "Against 12 measured cases on GaN and SiC, ten of this method's conduction edges were within about 0.8 eV, as often high as low. MgO's was about 3 eV too low, and that of an oxide of Al and Ti 1.5 eV too high. So a change in the barrier for electrons between insulators was no better than predicting none.", "caveats": ["By our own rule, a cell is partly crystallised if its cations' strongest Bragg peak is over half a perfect crystal's. Glassy ones have 0.15 to 0.4 of it, and some lie between.", "The hybrid's gaps of these glasses can miss those of real films by about 2 eV either way. Silica's is 9.9 eV against a measured 8.9 (Afanas'ev and Stesmans, 2000), and MgO's barriers on GaN are 2.3 eV for holes and 0.1 for electrons, against a measured 1.2 and 2.8 (Supardan and colleagues, 2019)."], "against_photoemission": "This very pair wasn't compared. In the check's SiO₂ on GaN, the barrier for holes is within 0.1 eV of the median of 2 series of measurements (whose values span 1.2 eV). Nitrogen moves the valence edge, and this design may miss by another amount.", "quench_ps": 13.8, "partly_crystallised": false, "strongest_bragg_peak_of_the_cations": 0.193, "barriers_ev": {"electrons": 3.377, "holes": 1.349}, "r2scan_gap_at_one_k_point_ev": 0.789, "largest_force_left_ev_angstrom": 0.085, "structure_from_learned_potential": {"lattice_angstrom": [[9.567, 5.524, 0.0], [-9.567, 5.524, 0.0], [0.0, 0.0, 47.527]], "sites_fractional": [["Ga", 0.0065, 0.4998, 0.592], ["Ga", 0.1631, 0.8285, 0.5876], ["Ga", 0.0115, 0.0007, 0.5896], ["Ga", 0.1674, 0.3344, 0.5864], ["Ga", 0.3423, 0.6672, 0.5889], ["Ga", 0.3316, 0.1675, 0.582], ["Ga", 0.4927, 0.4967, 0.5898], ["Ga", 0.6702, 0.8298, 0.5886], ["Ga", 0.4948, 0.995, 0.59], ["Ga", 0.665, 0.3303, 0.5874], ["Ga", 0.8316, 0.6561, 0.595], ["Ga", 0.8276, 0.1628, 0.5938], ["N", 0.1731, 0.6658, 0.577], ["N", 0.3298, 0.9989, 0.5756], ["N", 0.1652, 0.165, 0.5735], ["N", 0.3339, 0.4997, 0.5742], ["N", 0.5067, 0.8364, 0.5759], ["N", 0.4972, 0.3353, 0.5751], ["N", 0.6667, 0.6587, 0.5778], ["N", 0.8396, 0.0006, 0.5789], ["N", 0.663, 0.161, 0.5773], ["N", 0.838, 0.4975, 0.5776], ["N", 0.9911, 0.8251, 0.5769], ["N", 0.9945, 0.3276, 0.5778], ["Ga", 0.1673, 0.6654, 0.5357], ["Ga", 0.3332, 0.9984, 0.5343], ["Ga", 0.1649, 0.1661, 0.5333], ["Ga", 0.3342, 0.5005, 0.5343], ["Ga", 0.5009, 0.8336, 0.5352], ["Ga", 0.5009, 0.3357, 0.5341], ["Ga", 0.6677, 0.6653, 0.5363], ["Ga", 0.8345, 0.001, 0.5365], ["Ga", 0.6668, 0.1652, 0.5359], ["Ga", 0.8354, 0.5016, 0.5363], ["Ga", 0.997, 0.8315, 0.5358], ["Ga", 0.9978, 0.3324, 0.5362], ["N", 0.0, 0.5, 0.5222], ["N", 0.1667, 0.8333, 0.5222], ["N", 0.0, 0.0, 0.5222], ["N", 0.1667, 0.3333, 0.5222], ["N", 0.3333, 0.6667, 0.5222], ["N", 0.3333, 0.1667, 0.5222], ["N", 0.5, 0.5, 0.5222], ["N", 0.6667, 0.8333, 0.5222], ["N", 0.5, 0.0, 0.5222], ["N", 0.6667, 0.3333, 0.5222], ["N", 0.8333, 0.6667, 0.5222], ["N", 0.8333, 0.1667, 0.5222], ["Ga", 0.0, 0.5, 0.4811], ["Ga", 0.1667, 0.8333, 0.4811], ["Ga", 0.0, 0.0, 0.4811], ["Ga", 0.1667, 0.3333, 0.4811], ["Ga", 0.3333, 0.6667, 0.4811], ["Ga", 0.3333, 0.1667, 0.4811], ["Ga", 0.5, 0.5, 0.4811], ["Ga", 0.6667, 0.8333, 0.4811], ["Ga", 0.5, 0.0, 0.4811], ["Ga", 0.6667, 0.3333, 0.4811], ["Ga", 0.8333, 0.6667, 0.4811], ["Ga", 0.8333, 0.1667, 0.4811], ["N", 0.1667, 0.6667, 0.4676], ["N", 0.3333, 1.0, 0.4676], ["N", 0.1667, 0.1667, 0.4676], ["N", 0.3333, 0.5, 0.4676], ["N", 0.5, 0.8333, 0.4676], ["N", 0.5, 0.3333, 0.4676], ["N", 0.6667, 0.6667, 0.4676], ["N", 0.8333, 1.0, 0.4676], ["N", 0.6667, 0.1667, 0.4676], ["N", 0.8333, 0.5, 0.4676], ["N", 0.0, 0.8333, 0.4676], ["N", 1.0, 0.3333, 0.4676], ["Ga", 0.1667, 0.6667, 0.4264], ["Ga", 0.3333, 1.0, 0.4264], ["Ga", 0.1667, 0.1667, 0.4264], ["Ga", 0.3333, 0.5, 0.4264], ["Ga", 0.5, 0.8333, 0.4264], ["Ga", 0.5, 0.3333, 0.4264], ["Ga", 0.6667, 0.6667, 0.4264], ["Ga", 0.8333, 1.0, 0.4264], ["Ga", 0.6667, 0.1667, 0.4264], ["Ga", 0.8333, 0.5, 0.4264], ["Ga", 0.0, 0.8333, 0.4264], ["Ga", 1.0, 0.3333, 0.4264], ["N", 0.0, 0.5, 0.4129], ["N", 0.1667, 0.8333, 0.4129], ["N", 0.0, 0.0, 0.4129], ["N", 0.1667, 0.3333, 0.4129], ["N", 0.3333, 0.6667, 0.4129], ["N", 0.3333, 0.1667, 0.4129], ["N", 0.5, 0.5, 0.4129], ["N", 0.6667, 0.8333, 0.4129], ["N", 0.5, 0.0, 0.4129], ["N", 0.6667, 0.3333, 0.4129], ["N", 0.8333, 0.6667, 0.4129], ["N", 0.8333, 0.1667, 0.4129], ["Ga", 0.0, 0.5, 0.3718], ["Ga", 0.1667, 0.8333, 0.3718], ["Ga", 0.0, 0.0, 0.3718], ["Ga", 0.1667, 0.3333, 0.3718], ["Ga", 0.3333, 0.6667, 0.3718], ["Ga", 0.3333, 0.1667, 0.3718], ["Ga", 0.5, 0.5, 0.3718], ["Ga", 0.6667, 0.8333, 0.3718], ["Ga", 0.5, 0.0, 0.3718], ["Ga", 0.6667, 0.3333, 0.3718], ["Ga", 0.8333, 0.6667, 0.3718], ["Ga", 0.8333, 0.1667, 0.3718], ["N", 0.1667, 0.6667, 0.3583], ["N", 0.3333, 1.0, 0.3583], ["N", 0.1667, 0.1667, 0.3583], ["N", 0.3333, 0.5, 0.3583], ["N", 0.5, 0.8333, 0.3583], ["N", 0.5, 0.3333, 0.3583], ["N", 0.6667, 0.6667, 0.3583], ["N", 0.8333, 1.0, 0.3583], ["N", 0.6667, 0.1667, 0.3583], ["N", 0.8333, 0.5, 0.3583], ["N", 0.0, 0.8333, 0.3583], ["N", 1.0, 0.3333, 0.3583], ["H", 0.3333, 1.0, 0.3368], ["H", 0.1667, 0.1667, 0.3368], ["H", 0.3333, 0.5, 0.3368], ["H", 0.5, 0.8333, 0.3368], ["H", 0.6667, 0.6667, 0.3368], ["H", 0.6667, 0.1667, 0.3368], ["H", 0.8333, 0.5, 0.3368], ["H", 0.0, 0.8333, 0.3368], ["H", 1.0, 0.3333, 0.3368], ["Ga", 0.0037, 0.5008, 0.0003], ["Ga", 0.165, 0.8309, 0.0064], ["Ga", 0.9989, 0.0061, 0.9999], ["Ga", 0.1669, 0.3349, 0.9995], ["Ga", 0.3332, 0.6701, 0.0013], ["Ga", 0.3381, 0.1724, 0.9981], ["Ga", 0.4965, 0.5051, 0.9996], ["Ga", 0.6643, 0.842, 0.9978], ["Ga", 0.4973, 0.0017, 0.9994], ["Ga", 0.6644, 0.3463, 0.9979], ["Ga", 0.8266, 0.6592, 0.0022], ["Ga", 0.835, 0.1732, 0.9961], ["N", 0.1669, 0.6681, 0.0155], ["N", 0.3311, 0.0012, 0.0129], ["N", 0.1717, 0.1674, 0.0134], ["N", 0.3311, 0.5026, 0.0136], ["N", 0.4999, 0.8398, 0.0146], ["N", 0.4983, 0.3391, 0.0136], ["N", 0.6684, 0.6745, 0.0125], ["N", 0.8302, 0.0047, 0.013], ["N", 0.6644, 0.1739, 0.0099], ["N", 0.8372, 0.5012, 0.0143], ["N", 0.9958, 0.832, 0.0114], ["N", 0.9997, 0.3343, 0.0138], ["Ga", 0.1667, 0.6651, 0.056], ["Ga", 0.3351, 0.0022, 0.055], ["Ga", 0.1683, 0.1675, 0.0541], ["Ga", 0.3327, 0.4995, 0.0545], ["Ga", 0.5006, 0.8344, 0.0548], ["Ga", 0.5, 0.3342, 0.0542], ["Ga", 0.666, 0.6682, 0.0543], ["Ga", 0.8319, 0.001, 0.0537], ["Ga", 0.6678, 0.1684, 0.053], ["Ga", 0.834, 0.4992, 0.055], ["Ga", 0.9983, 0.8338, 0.0551], ["Ga", 0.9998, 0.3326, 0.0542], ["N", 0.0, 0.5, 0.0681], ["N", 0.1667, 0.8333, 0.0681], ["N", 0.0, 0.0, 0.0681], ["N", 0.1667, 0.3333, 0.0681], ["N", 0.3333, 0.6667, 0.0681], ["N", 0.3333, 0.1667, 0.0681], ["N", 0.5, 0.5, 0.0681], ["N", 0.6667, 0.8333, 0.0681], ["N", 0.5, 0.0, 0.0681], ["N", 0.6667, 0.3333, 0.0681], ["N", 0.8333, 0.6667, 0.0681], ["N", 0.8333, 0.1667, 0.0681], ["Ga", 0.0, 0.5, 0.1093], ["Ga", 0.1667, 0.8333, 0.1093], ["Ga", 0.0, 0.0, 0.1093], ["Ga", 0.1667, 0.3333, 0.1093], ["Ga", 0.3333, 0.6667, 0.1093], ["Ga", 0.3333, 0.1667, 0.1093], ["Ga", 0.5, 0.5, 0.1093], ["Ga", 0.6667, 0.8333, 0.1093], ["Ga", 0.5, 0.0, 0.1093], ["Ga", 0.6667, 0.3333, 0.1093], ["Ga", 0.8333, 0.6667, 0.1093], ["Ga", 0.8333, 0.1667, 0.1093], ["N", 0.1667, 0.6667, 0.1228], ["N", 0.3333, 1.0, 0.1228], ["N", 0.1667, 0.1667, 0.1228], ["N", 0.3333, 0.5, 0.1228], ["N", 0.5, 0.8333, 0.1228], ["N", 0.5, 0.3333, 0.1228], ["N", 0.6667, 0.6667, 0.1228], ["N", 0.8333, 1.0, 0.1228], ["N", 0.6667, 0.1667, 0.1228], ["N", 0.8333, 0.5, 0.1228], ["N", 0.0, 0.8333, 0.1228], ["N", 1.0, 0.3333, 0.1228], ["Ga", 0.1667, 0.6667, 0.1639], ["Ga", 0.3333, 1.0, 0.1639], ["Ga", 0.1667, 0.1667, 0.1639], ["Ga", 0.3333, 0.5, 0.1639], ["Ga", 0.5, 0.8333, 0.1639], ["Ga", 0.5, 0.3333, 0.1639], ["Ga", 0.6667, 0.6667, 0.1639], ["Ga", 0.8333, 1.0, 0.1639], ["Ga", 0.6667, 0.1667, 0.1639], ["Ga", 0.8333, 0.5, 0.1639], ["Ga", 0.0, 0.8333, 0.1639], ["Ga", 1.0, 0.3333, 0.1639], ["N", 0.0, 0.5, 0.1774], ["N", 0.1667, 0.8333, 0.1774], ["N", 0.0, 0.0, 0.1774], ["N", 0.1667, 0.3333, 0.1774], ["N", 0.3333, 0.6667, 0.1774], ["N", 0.3333, 0.1667, 0.1774], ["N", 0.5, 0.5, 0.1774], ["N", 0.6667, 0.8333, 0.1774], ["N", 0.5, 0.0, 0.1774], ["N", 0.6667, 0.3333, 0.1774], ["N", 0.8333, 0.6667, 0.1774], ["N", 0.8333, 0.1667, 0.1774], ["Ga", 0.0, 0.5, 0.2186], ["Ga", 0.1667, 0.8333, 0.2186], ["Ga", 0.0, 0.0, 0.2186], ["Ga", 0.1667, 0.3333, 0.2186], ["Ga", 0.3333, 0.6667, 0.2186], ["Ga", 0.3333, 0.1667, 0.2186], ["Ga", 0.5, 0.5, 0.2186], ["Ga", 0.6667, 0.8333, 0.2186], ["Ga", 0.5, 0.0, 0.2186], ["Ga", 0.6667, 0.3333, 0.2186], ["Ga", 0.8333, 0.6667, 0.2186], ["Ga", 0.8333, 0.1667, 0.2186], ["N", 0.1667, 0.6667, 0.2321], ["N", 0.3333, 1.0, 0.2321], ["N", 0.1667, 0.1667, 0.2321], ["N", 0.3333, 0.5, 0.2321], ["N", 0.5, 0.8333, 0.2321], ["N", 0.5, 0.3333, 0.2321], ["N", 0.6667, 0.6667, 0.2321], ["N", 0.8333, 1.0, 0.2321], ["N", 0.6667, 0.1667, 0.2321], ["N", 0.8333, 0.5, 0.2321], ["N", 0.0, 0.8333, 0.2321], ["N", 1.0, 0.3333, 0.2321], ["H", 0.3333, 1.0, 0.2535], ["H", 0.1667, 0.1667, 0.2535], ["H", 0.3333, 0.5, 0.2535], ["H", 0.5, 0.8333, 0.2535], ["H", 0.6667, 0.6667, 0.2535], ["H", 0.6667, 0.1667, 0.2535], ["H", 0.8333, 0.5, 0.2535], ["H", 0.0, 0.8333, 0.2535], ["H", 1.0, 0.3333, 0.2535], ["Si", 0.0681, 0.31, 0.6888], ["O", 0.5065, 0.8016, 0.7216], ["Y", 0.4769, 0.9007, 0.8465], ["O", 0.5732, 0.1686, 0.7167], ["Y", 0.8511, 0.9902, 0.6521], ["N", 0.9692, 0.4381, 0.7571], ["O", 0.5852, 0.8033, 0.7724], ["O", 0.0141, 0.5704, 0.8584], ["O", 0.0381, 0.162, 0.9163], ["O", 0.1036, 0.6469, 0.7935], ["O", 0.1763, 0.5863, 0.9141], ["O", 0.9935, 0.6059, 0.674], ["Si", 0.5776, 0.7354, 0.8038], ["O", 0.5124, 0.5377, 0.9621], ["O", 0.324, 0.4485, 0.7615], ["Si", 0.4508, 0.4549, 0.8945], ["Si", 0.0413, 0.479, 0.7914], ["Si", 0.7998, 0.2445, 0.9308], ["O", 0.5379, 0.5171, 0.6342], ["Si", 0.0161, 0.1751, 0.9496], ["O", 0.0482, 0.4999, 0.629], ["O", 0.6804, 0.6719, 0.8013], ["O", 0.3291, 0.3409, 0.8153], ["O", 0.386, 0.1916, 0.8558], ["O", 0.7729, 0.461, 0.7262], ["Si", 0.6349, 0.529, 0.9457], ["O", 0.7936, 0.1275, 0.632], ["Si", 0.0058, 0.0352, 0.895], ["O", 0.9354, 0.2871, 0.8618], ["O", 0.8993, 0.4082, 0.9208], ["O", 0.5064, 0.9872, 0.7564], ["N", 0.5061, 0.4346, 0.7161], ["Si", 0.8731, 0.588, 0.8596], ["Si", 0.6692, 0.4822, 0.7046], ["O", 0.6402, 0.2165, 0.937], ["O", 0.3172, 0.7361, 0.7617], ["Si", 0.6159, 0.1449, 0.7489], ["N", 0.634, 0.372, 0.6757], ["O", 0.4479, 0.8073, 0.9159], ["O", 0.8359, 0.6489, 0.8864], ["Si", 0.887, 0.5393, 0.7516], ["O", 0.611, 0.3162, 0.6237], ["O", 0.4243, 0.9418, 0.6253], ["O", 0.1171, 0.8083, 0.6248], ["Si", 0.3294, 0.6634, 0.8991], ["O", 0.6777, 0.0775, 0.8553], ["O", 0.0268, 0.2158, 0.7528], ["Si", 0.4205, 0.3941, 0.7471], ["O", 0.6114, 0.84, 0.8283], ["O", 0.6257, 0.867, 0.9612], ["O", 0.303, 0.2262, 0.6615], ["Si", 0.3152, 0.1543, 0.8876], ["O", 0.332, 0.718, 0.8683], ["Si", 0.829, 0.681, 0.8009], ["O", 0.994, 0.0293, 0.9628], ["O", 0.0476, 0.5455, 0.9643], ["Si", 0.6479, 0.4482, 0.6436], ["O", 0.4089, 0.6498, 0.623], ["Si", 0.8961, 0.7281, 0.9163], ["Si", 0.1778, 0.2111, 0.6431], ["Si", 0.2473, 0.7933, 0.7855], ["O", 0.3944, 0.5593, 0.9005], ["O", 0.1527, 0.4295, 0.7982], ["O", 0.0447, 0.2097, 0.6604], ["O", 0.2548, 0.7195, 0.6582], ["Si", 0.0451, 0.8558, 0.7581], ["O", 0.9431, 0.8873, 0.9106], ["O", 0.8986, 0.0381, 0.8718], ["Si", 0.0365, 0.5551, 0.9311], ["O", 0.1491, 0.2432, 0.7069], ["O", 0.9797, 0.7047, 0.7411], ["O", 0.5735, 0.3547, 0.8188], ["O", 0.975, 0.8398, 0.6651], ["Si", 0.4436, 0.3373, 0.8378], ["O", 0.4029, 0.1772, 0.962], ["Si", 0.8167, 0.1292, 0.8726], ["O", 0.3305, 0.2955, 0.9005], ["Si", 0.3083, 0.4537, 0.7965], ["O", 0.7173, 0.9801, 0.6861], ["O", 0.0603, 0.9933, 0.7396], ["O", 0.6208, 0.2518, 0.772], ["Y", 0.7163, 0.1977, 0.6817], ["O", 0.393, 0.0931, 0.9088], ["O", 0.533, 0.7142, 0.6731], ["Si", 0.3498, 0.8853, 0.6549], ["O", 0.262, 0.9666, 0.6645], ["Si", 0.1252, 0.1641, 0.7378], ["O", 0.477, 0.934, 0.6777], ["O", 0.1508, 0.0522, 0.8819], ["Si", 0.9122, 0.4051, 0.8482], ["N", 0.8046, 0.5972, 0.6347], ["O", 0.4921, 0.4618, 0.8609], ["O", 0.78, 0.1425, 0.9051], ["Si", 0.537, 0.6685, 0.6411], ["O", 0.1986, 0.8926, 0.7681], ["N", 0.8727, 0.1975, 0.9573], ["Si", 0.4753, 0.8311, 0.9491], ["O", 0.4187, 0.6063, 0.8068], ["O", 0.5283, 0.4204, 0.7712], ["Si", 0.8889, 0.6654, 0.6661], ["Si", 0.1085, 0.5722, 0.659], ["O", 0.6972, 0.4529, 0.9657], ["O", 0.46, 0.9771, 0.9569], ["Si", 0.4802, 0.8299, 0.7541], ["Si", 0.9265, 0.2797, 0.7411], ["O", 0.7716, 0.6379, 0.6902], ["O", 0.5811, 0.4756, 0.9139], ["N", 0.087, 0.0418, 0.6288], ["N", 0.9217, 0.2811, 0.7046], ["O", 0.2348, 0.3348, 0.6209], ["Y", 0.4044, 0.2173, 0.6979], ["O", 0.3494, 0.8765, 0.8101], ["O", 0.1561, 0.309, 0.9619], ["O", 0.8785, 0.6801, 0.8325], ["O", 0.7718, 0.4172, 0.8555], ["O", 0.7783, 0.6804, 0.9411], ["Si", 0.472, 0.1205, 0.9397], ["Si", 0.1179, 0.9215, 0.6459], ["O", 0.3432, 0.7065, 0.9644], ["O", 0.1487, 0.4699, 0.677], ["O", 0.6826, 0.804, 0.6282], ["O", 0.7679, 0.1583, 0.748], ["O", 0.9185, 0.3955, 0.8139], ["Si", 0.5573, 0.8526, 0.6906], ["Si", 0.6357, 0.3886, 0.7876], ["O", 0.0144, 0.6904, 0.9254], ["O", 0.2963, 0.2218, 0.7424], ["O", 0.9393, 0.8233, 0.7842], ["N", 0.7984, 0.5336, 0.7818]]}, "structure_after_r2scan": {"lattice_angstrom": [[9.567, 5.524, 0.0], [-9.567, 5.524, 0.0], [0.0, 0.0, 47.527]], "sites_fractional": [["Ga", 0.0059, 0.4979, 0.5927], ["Ga", 0.1615, 0.8266, 0.5887], ["Ga", 0.0085, 0.9981, 0.5902], ["Ga", 0.1663, 0.3325, 0.5868], ["Ga", 0.341, 0.6658, 0.5897], ["Ga", 0.3313, 0.1662, 0.5829], ["Ga", 0.4925, 0.495, 0.5903], ["Ga", 0.6705, 0.829, 0.5892], ["Ga", 0.4933, 0.9927, 0.5909], ["Ga", 0.663, 0.3278, 0.5889], ["Ga", 0.8293, 0.652, 0.5965], ["Ga", 0.8275, 0.1585, 0.5925], ["N", 0.1721, 0.6646, 0.5773], ["N", 0.3284, 0.997, 0.576], ["N", 0.1642, 0.1629, 0.574], ["N", 0.3336, 0.4985, 0.5747], ["N", 0.506, 0.8347, 0.5764], ["N", 0.4968, 0.3341, 0.5753], ["N", 0.6661, 0.6567, 0.5782], ["N", 0.8384, 0.9964, 0.5775], ["N", 0.6608, 0.1596, 0.5775], ["N", 0.8364, 0.495, 0.5784], ["N", 0.9896, 0.8227, 0.5774], ["N", 0.9945, 0.3271, 0.5776], ["Ga", 0.1674, 0.6655, 0.536], ["Ga", 0.3329, 0.9982, 0.5347], ["Ga", 0.1648, 0.1658, 0.5338], ["Ga", 0.3343, 0.5005, 0.5347], ["Ga", 0.501, 0.8336, 0.5356], ["Ga", 0.5008, 0.3354, 0.5344], ["Ga", 0.6678, 0.665, 0.5366], ["Ga", 0.8344, 1.0, 0.5362], ["Ga", 0.6661, 0.1652, 0.5362], ["Ga", 0.8351, 0.5012, 0.5369], ["Ga", 0.9966, 0.8312, 0.5364], ["Ga", 0.998, 0.3326, 0.5363], ["N", 0.0, 0.5, 0.5222], ["N", 0.1667, 0.8333, 0.5222], ["N", 0.0, 0.0, 0.5222], ["N", 0.1667, 0.3333, 0.5222], ["N", 0.3333, 0.6667, 0.5222], ["N", 0.3333, 0.1667, 0.5222], ["N", 0.5, 0.5, 0.5222], ["N", 0.6667, 0.8333, 0.5222], ["N", 0.5, 0.0, 0.5222], ["N", 0.6667, 0.3333, 0.5222], ["N", 0.8333, 0.6667, 0.5222], ["N", 0.8333, 0.1667, 0.5222], ["Ga", 0.0, 0.5, 0.4811], ["Ga", 0.1667, 0.8333, 0.4811], ["Ga", 0.0, 0.0, 0.4811], ["Ga", 0.1667, 0.3333, 0.4811], ["Ga", 0.3333, 0.6667, 0.4811], ["Ga", 0.3333, 0.1667, 0.4811], ["Ga", 0.5, 0.5, 0.4811], ["Ga", 0.6667, 0.8333, 0.4811], ["Ga", 0.5, 0.0, 0.4811], ["Ga", 0.6667, 0.3333, 0.4811], ["Ga", 0.8333, 0.6667, 0.4811], ["Ga", 0.8333, 0.1667, 0.4811], ["N", 0.1667, 0.6667, 0.4676], ["N", 0.3333, 1.0, 0.4676], ["N", 0.1667, 0.1667, 0.4676], ["N", 0.3333, 0.5, 0.4676], ["N", 0.5, 0.8333, 0.4676], ["N", 0.5, 0.3333, 0.4676], ["N", 0.6667, 0.6667, 0.4676], ["N", 0.8333, 1.0, 0.4676], ["N", 0.6667, 0.1667, 0.4676], ["N", 0.8333, 0.5, 0.4676], ["N", 0.0, 0.8333, 0.4676], ["N", 1.0, 0.3333, 0.4676], ["Ga", 0.1667, 0.6667, 0.4264], ["Ga", 0.3333, 1.0, 0.4264], ["Ga", 0.1667, 0.1667, 0.4264], ["Ga", 0.3333, 0.5, 0.4264], ["Ga", 0.5, 0.8333, 0.4264], ["Ga", 0.5, 0.3333, 0.4264], ["Ga", 0.6667, 0.6667, 0.4264], ["Ga", 0.8333, 1.0, 0.4264], ["Ga", 0.6667, 0.1667, 0.4264], ["Ga", 0.8333, 0.5, 0.4264], ["Ga", 0.0, 0.8333, 0.4264], ["Ga", 1.0, 0.3333, 0.4264], ["N", 0.0, 0.5, 0.4129], ["N", 0.1667, 0.8333, 0.4129], ["N", 0.0, 0.0, 0.4129], ["N", 0.1667, 0.3333, 0.4129], ["N", 0.3333, 0.6667, 0.4129], ["N", 0.3333, 0.1667, 0.4129], ["N", 0.5, 0.5, 0.4129], ["N", 0.6667, 0.8333, 0.4129], ["N", 0.5, 0.0, 0.4129], ["N", 0.6667, 0.3333, 0.4129], ["N", 0.8333, 0.6667, 0.4129], ["N", 0.8333, 0.1667, 0.4129], ["Ga", 0.0, 0.5, 0.3718], ["Ga", 0.1667, 0.8333, 0.3718], ["Ga", 0.0, 0.0, 0.3718], ["Ga", 0.1667, 0.3333, 0.3718], ["Ga", 0.3333, 0.6667, 0.3718], ["Ga", 0.3333, 0.1667, 0.3718], ["Ga", 0.5, 0.5, 0.3718], ["Ga", 0.6667, 0.8333, 0.3718], ["Ga", 0.5, 0.0, 0.3718], ["Ga", 0.6667, 0.3333, 0.3718], ["Ga", 0.8333, 0.6667, 0.3718], ["Ga", 0.8333, 0.1667, 0.3718], ["N", 0.1667, 0.6667, 0.3583], ["N", 0.3333, 1.0, 0.3583], ["N", 0.1667, 0.1667, 0.3583], ["N", 0.3333, 0.5, 0.3583], ["N", 0.5, 0.8333, 0.3583], ["N", 0.5, 0.3333, 0.3583], ["N", 0.6667, 0.6667, 0.3583], ["N", 0.8333, 1.0, 0.3583], ["N", 0.6667, 0.1667, 0.3583], ["N", 0.8333, 0.5, 0.3583], ["N", 0.0, 0.8333, 0.3583], ["N", 1.0, 0.3333, 0.3583], ["H", 0.3333, 1.0, 0.3368], ["H", 0.1667, 0.1667, 0.3368], ["H", 0.3333, 0.5, 0.3368], ["H", 0.5, 0.8333, 0.3368], ["H", 0.6667, 0.6667, 0.3368], ["H", 0.6667, 0.1667, 0.3368], ["H", 0.8333, 0.5, 0.3368], ["H", 0.0, 0.8333, 0.3368], ["H", 1.0, 0.3333, 0.3368], ["Ga", 0.0049, 0.5018, 0.0004], ["Ga", 0.1631, 0.8282, 0.0053], ["Ga", 0.9984, 0.0051, 0.9999], ["Ga", 0.1679, 0.3353, 0.0003], ["Ga", 0.3342, 0.6711, 0.0019], ["Ga", 0.3382, 0.172, 0.9992], ["Ga", 0.4969, 0.5064, 0.0006], ["Ga", 0.6647, 0.8412, 0.9986], ["Ga", 0.4975, 0.0016, 0.0001], ["Ga", 0.6663, 0.3479, 0.9992], ["Ga", 0.8212, 0.6496, 0.9997], ["Ga", 0.8355, 0.1738, 0.9968], ["N", 0.168, 0.6678, 0.0159], ["N", 0.3299, 0.9994, 0.0131], ["N", 0.1716, 0.1672, 0.0137], ["N", 0.3313, 0.5032, 0.0141], ["N", 0.5011, 0.8406, 0.0151], ["N", 0.4991, 0.3398, 0.0141], ["N", 0.6695, 0.6747, 0.0129], ["N", 0.8308, 0.0052, 0.0132], ["N", 0.6645, 0.1741, 0.0104], ["N", 0.8389, 0.4992, 0.0152], ["N", 0.9929, 0.8284, 0.0106], ["N", 0.001, 0.3353, 0.014], ["Ga", 0.1667, 0.6653, 0.0559], ["Ga", 0.3343, 0.0013, 0.0548], ["Ga", 0.168, 0.1674, 0.0543], ["Ga", 0.3327, 0.4998, 0.0547], ["Ga", 0.5008, 0.8344, 0.055], ["Ga", 0.5001, 0.3344, 0.0545], ["Ga", 0.6671, 0.6686, 0.0541], ["Ga", 0.8319, 0.0009, 0.0538], ["Ga", 0.6678, 0.1685, 0.0532], ["Ga", 0.8344, 0.4997, 0.0552], ["Ga", 0.9972, 0.8326, 0.0542], ["Ga", 0.9999, 0.3333, 0.0543], ["N", 0.0, 0.5, 0.0681], ["N", 0.1667, 0.8333, 0.0681], ["N", 0.0, 0.0, 0.0681], ["N", 0.1667, 0.3333, 0.0681], ["N", 0.3333, 0.6667, 0.0681], ["N", 0.3333, 0.1667, 0.0681], ["N", 0.5, 0.5, 0.0681], ["N", 0.6667, 0.8333, 0.0681], ["N", 0.5, 0.0, 0.0681], ["N", 0.6667, 0.3333, 0.0681], ["N", 0.8333, 0.6667, 0.0681], ["N", 0.8333, 0.1667, 0.0681], ["Ga", 0.0, 0.5, 0.1093], ["Ga", 0.1667, 0.8333, 0.1093], ["Ga", 0.0, 0.0, 0.1093], ["Ga", 0.1667, 0.3333, 0.1093], ["Ga", 0.3333, 0.6667, 0.1093], ["Ga", 0.3333, 0.1667, 0.1093], ["Ga", 0.5, 0.5, 0.1093], ["Ga", 0.6667, 0.8333, 0.1093], ["Ga", 0.5, 0.0, 0.1093], ["Ga", 0.6667, 0.3333, 0.1093], ["Ga", 0.8333, 0.6667, 0.1093], ["Ga", 0.8333, 0.1667, 0.1093], ["N", 0.1667, 0.6667, 0.1228], ["N", 0.3333, 1.0, 0.1228], ["N", 0.1667, 0.1667, 0.1228], ["N", 0.3333, 0.5, 0.1228], ["N", 0.5, 0.8333, 0.1228], ["N", 0.5, 0.3333, 0.1228], ["N", 0.6667, 0.6667, 0.1228], ["N", 0.8333, 1.0, 0.1228], ["N", 0.6667, 0.1667, 0.1228], ["N", 0.8333, 0.5, 0.1228], ["N", 0.0, 0.8333, 0.1228], ["N", 1.0, 0.3333, 0.1228], ["Ga", 0.1667, 0.6667, 0.1639], ["Ga", 0.3333, 1.0, 0.1639], ["Ga", 0.1667, 0.1667, 0.1639], ["Ga", 0.3333, 0.5, 0.1639], ["Ga", 0.5, 0.8333, 0.1639], ["Ga", 0.5, 0.3333, 0.1639], ["Ga", 0.6667, 0.6667, 0.1639], ["Ga", 0.8333, 1.0, 0.1639], ["Ga", 0.6667, 0.1667, 0.1639], ["Ga", 0.8333, 0.5, 0.1639], ["Ga", 0.0, 0.8333, 0.1639], ["Ga", 1.0, 0.3333, 0.1639], ["N", 0.0, 0.5, 0.1774], ["N", 0.1667, 0.8333, 0.1774], ["N", 0.0, 0.0, 0.1774], ["N", 0.1667, 0.3333, 0.1774], ["N", 0.3333, 0.6667, 0.1774], ["N", 0.3333, 0.1667, 0.1774], ["N", 0.5, 0.5, 0.1774], ["N", 0.6667, 0.8333, 0.1774], ["N", 0.5, 0.0, 0.1774], ["N", 0.6667, 0.3333, 0.1774], ["N", 0.8333, 0.6667, 0.1774], ["N", 0.8333, 0.1667, 0.1774], ["Ga", 0.0, 0.5, 0.2186], ["Ga", 0.1667, 0.8333, 0.2186], ["Ga", 0.0, 0.0, 0.2186], ["Ga", 0.1667, 0.3333, 0.2186], ["Ga", 0.3333, 0.6667, 0.2186], ["Ga", 0.3333, 0.1667, 0.2186], ["Ga", 0.5, 0.5, 0.2186], ["Ga", 0.6667, 0.8333, 0.2186], ["Ga", 0.5, 0.0, 0.2186], ["Ga", 0.6667, 0.3333, 0.2186], ["Ga", 0.8333, 0.6667, 0.2186], ["Ga", 0.8333, 0.1667, 0.2186], ["N", 0.1667, 0.6667, 0.2321], ["N", 0.3333, 1.0, 0.2321], ["N", 0.1667, 0.1667, 0.2321], ["N", 0.3333, 0.5, 0.2321], ["N", 0.5, 0.8333, 0.2321], ["N", 0.5, 0.3333, 0.2321], ["N", 0.6667, 0.6667, 0.2321], ["N", 0.8333, 1.0, 0.2321], ["N", 0.6667, 0.1667, 0.2321], ["N", 0.8333, 0.5, 0.2321], ["N", 0.0, 0.8333, 0.2321], ["N", 1.0, 0.3333, 0.2321], ["H", 0.3333, 1.0, 0.2535], ["H", 0.1667, 0.1667, 0.2535], ["H", 0.3333, 0.5, 0.2535], ["H", 0.5, 0.8333, 0.2535], ["H", 0.6667, 0.6667, 0.2535], ["H", 0.6667, 0.1667, 0.2535], ["H", 0.8333, 0.5, 0.2535], ["H", 0.0, 0.8333, 0.2535], ["H", 1.0, 0.3333, 0.2535], ["Si", 0.0673, 0.3111, 0.689], ["O", 0.4845, 0.8003, 0.7211], ["Y", 0.4769, 0.8998, 0.8449], ["O", 0.5337, 0.1566, 0.7254], ["Y", 0.84, 0.9885, 0.6545], ["N", 0.9579, 0.4316, 0.7598], ["O", 0.5535, 0.7549, 0.7693], ["O", 0.0061, 0.5784, 0.8603], ["O", 0.0406, 0.1745, 0.9167], ["O", 0.0937, 0.6416, 0.7958], ["O", 0.1779, 0.5996, 0.9154], ["O", 0.989, 0.5983, 0.6754], ["Si", 0.5607, 0.7236, 0.8029], ["O", 0.5098, 0.5451, 0.9633], ["O", 0.3394, 0.453, 0.767], ["Si", 0.4487, 0.4575, 0.8971], ["Si", 0.0324, 0.4744, 0.7937], ["Si", 0.8021, 0.253, 0.932], ["O", 0.5321, 0.5157, 0.6358], ["Si", 0.0196, 0.1852, 0.9501], ["O", 0.0498, 0.502, 0.6296], ["O", 0.651, 0.6455, 0.8032], ["O", 0.3252, 0.3433, 0.8194], ["O", 0.3875, 0.1964, 0.8584], ["O", 0.7609, 0.4419, 0.7269], ["Si", 0.6358, 0.5442, 0.9469], ["O", 0.7946, 0.1113, 0.6292], ["Si", 0.0072, 0.0462, 0.8958], ["O", 0.9299, 0.2953, 0.8653], ["O", 0.9018, 0.4164, 0.922], ["O", 0.5233, 0.9749, 0.7631], ["N", 0.4996, 0.433, 0.7198], ["Si", 0.8631, 0.5925, 0.8605], ["Si", 0.6579, 0.4758, 0.7065], ["O", 0.6462, 0.2321, 0.9403], ["O", 0.3008, 0.7369, 0.7621], ["Si", 0.602, 0.1343, 0.7546], ["N", 0.6177, 0.364, 0.6779], ["O", 0.4498, 0.8123, 0.9168], ["O", 0.8276, 0.661, 0.8864], ["Si", 0.8727, 0.5279, 0.7528], ["O", 0.6005, 0.3134, 0.6245], ["O", 0.4151, 0.9358, 0.6255], ["O", 0.1095, 0.8038, 0.6255], ["Si", 0.3313, 0.6685, 0.9002], ["O", 0.6734, 0.0759, 0.8568], ["O", 0.0117, 0.208, 0.7539], ["Si", 0.4131, 0.3803, 0.7506], ["O", 0.6133, 0.855, 0.8219], ["O", 0.6262, 0.8684, 0.9622], ["O", 0.2908, 0.223, 0.6628], ["Si", 0.3168, 0.158, 0.8899], ["O", 0.3393, 0.7196, 0.8689], ["Si", 0.8054, 0.6674, 0.8011], ["O", 0.9996, 0.0403, 0.9633], ["O", 0.0406, 0.5681, 0.9652], ["Si", 0.6383, 0.4418, 0.6454], ["O", 0.4036, 0.6502, 0.6243], ["Si", 0.8918, 0.7394, 0.9161], ["Si", 0.1671, 0.2059, 0.6437], ["Si", 0.2319, 0.7899, 0.7869], ["O", 0.3909, 0.5602, 0.9041], ["O", 0.1426, 0.4217, 0.7996], ["O", 0.0357, 0.2066, 0.6613], ["O", 0.2511, 0.7212, 0.6604], ["Si", 0.0229, 0.8446, 0.7589], ["O", 0.9399, 0.8994, 0.9119], ["O", 0.8992, 0.048, 0.8729], ["Si", 0.0355, 0.5677, 0.9314], ["O", 0.1388, 0.2356, 0.7077], ["O", 0.9631, 0.6928, 0.7424], ["O", 0.5741, 0.3622, 0.8222], ["O", 0.9703, 0.8324, 0.667], ["Si", 0.4429, 0.342, 0.8408], ["O", 0.4071, 0.1826, 0.9634], ["Si", 0.8125, 0.1341, 0.8743], ["O", 0.3316, 0.2976, 0.9037], ["Si", 0.3014, 0.4534, 0.8006], ["O", 0.7098, 0.9867, 0.6893], ["O", 0.0411, 0.9835, 0.7404], ["O", 0.6384, 0.2315, 0.7819], ["Y", 0.7058, 0.2036, 0.6949], ["O", 0.3961, 0.0976, 0.9107], ["O", 0.5354, 0.7232, 0.6733], ["Si", 0.3437, 0.8867, 0.6556], ["O", 0.2542, 0.9658, 0.6649], ["Si", 0.1084, 0.1546, 0.7385], ["O", 0.4717, 0.941, 0.6783], ["O", 0.1521, 0.0576, 0.8841], ["Si", 0.906, 0.4115, 0.851], ["N", 0.7971, 0.59, 0.6367], ["O", 0.4907, 0.4663, 0.8638], ["O", 0.7729, 0.1459, 0.9067], ["Si", 0.534, 0.6691, 0.6416], ["O", 0.1749, 0.8848, 0.7705], ["N", 0.876, 0.2063, 0.9583], ["Si", 0.4776, 0.8362, 0.9497], ["O", 0.4014, 0.6081, 0.8121], ["O", 0.501, 0.3462, 0.7718], ["Si", 0.884, 0.6581, 0.6678], ["Si", 0.1078, 0.5712, 0.6599], ["O", 0.7078, 0.4846, 0.9698], ["O", 0.4674, 0.9848, 0.9577], ["Si", 0.464, 0.8138, 0.7545], ["Si", 0.9234, 0.2826, 0.7416], ["O", 0.7678, 0.6296, 0.6924], ["O", 0.5813, 0.4791, 0.9161], ["N", 0.0764, 0.0361, 0.6298], ["N", 0.9295, 0.294, 0.7058], ["O", 0.2248, 0.3306, 0.6218], ["Y", 0.3872, 0.2147, 0.6999], ["O", 0.3347, 0.8756, 0.8112], ["O", 0.1594, 0.3186, 0.9626], ["O", 0.8628, 0.6746, 0.8323], ["O", 0.7647, 0.4203, 0.859], ["O", 0.7767, 0.6944, 0.9413], ["Si", 0.4773, 0.1278, 0.9411], ["Si", 0.1085, 0.9161, 0.6467], ["O", 0.3436, 0.7156, 0.9655], ["O", 0.1536, 0.4702, 0.677], ["O", 0.6808, 0.8009, 0.6284], ["O", 0.7539, 0.1676, 0.7419], ["O", 0.912, 0.3968, 0.8169], ["Si", 0.5494, 0.8571, 0.6911], ["Si", 0.6288, 0.3683, 0.791], ["O", 0.0092, 0.6992, 0.9244], ["O", 0.2766, 0.2157, 0.7444], ["O", 0.9101, 0.8099, 0.7838], ["N", 0.7796, 0.5214, 0.7823]]}, "definitions": "The barrier for holes is the channel's valence edge less the insulator's, and that for electrons is the insulator's conduction edge less the channel's. By our own rule, the glass's valence edge passes over one filled level for every 20 anions, which in oxides usually puts it 0.2 to 0.7 eV under the highest, and with nitrogen can put it further. Its conduction edge passes over up to as many empty levels that are spread over fewer than ten atoms.", "run_times": ["r²SCAN and HSE06 on the channel's crystal (4 atoms): 11 s on 16 vCPUs (Intel Xeon).", "melt, quench and vibrations of the glass with PET-MAD, 6 runs (114 atoms): 2,465 to 4,131 s each on 4 vCPUs (AMD EPYC).", "r²SCAN relaxation of the glass in the DFT code, 6 runs (114 atoms): 252 to 622 s each on 16 vCPUs (Intel Xeon).", "levels of the glass in the DFT code, once with HSE06 and twice with dielectric-dependent PBE0, 6 runs (114 atoms): 255 to 846 s each on 16 vCPUs (Intel Xeon).", "melt and quench of the insulator on the channel with PET-MAD, 10 runs (297 atoms): 1,230 to 1,761 s each on 16 vCPUs (AMD EPYC).", "r²SCAN relaxation of the stack in the DFT code, 10 runs (387 atoms): 544 to 1,233 s each on 16 vCPUs (Intel Xeon)."]}